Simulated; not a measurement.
{"formula": "RhAl", "space_group": "Pm-3m", "property": "relaxed structure and ground state", "method": {"name": "PBE0", "program": "dft", "in_general": "The crystal is relaxed with density functional theory in a plane-wave PAW code, using PBE0, a hybrid functional with a quarter of exact exchange, with spin. DFT starts from a learned potential's guess (PET-MAD or PET-OMat) where that lies near the starting structure, and from the starting structure too where the guess goes far. A few collinear magnetic orders are tried wherever a moment survives, and the relaxation keeps the starting symmetry unless such an order lowers it. All this is at 0 K, for perfectly ordered crystals, without zero-point energy, spin–orbit coupling, a Hubbard U or long-range dispersion forces. Here r²SCAN relaxes each crystal first and searches its magnetic orders. PBE0 then relaxes it again on a coarser k-mesh, and its energy is corrected to the usual mesh by the change that r²SCAN shows between the two. In HSE06, where we tested it, that leaves an error of about 2 meV per atom in an insulator, and up to 20 in a metal. Where both functionals give a crystal no moments and a gap of over 0.15 eV, and r²SCAN shows that the coarser mesh displaces its structure, that is corrected in the same way."}, "notes": ["PBE0 began from r²SCAN's result, and ran on a coarser k-mesh. Its energy is corrected to the usual mesh by the change that r²SCAN shows between the two, which in a metal leaves it uncertain by 5 to 20 meV per atom."], "values": {"volume_Å3_per_atom": 13.09, "density_g_per_cm3": 8.24, "formation_energy_eV_per_atom": -1.412, "band_gap_eV": 0.0, "magnetic_order": "none"}, "structure": {"cell": {"a": 2.969}, "sites": [["Rh", "1a", 0, 0, 0], ["Al", "1b", 0.5, 0.5, 0.5]], "relaxed_in": "PBE0", "starting_structure": "a calculated one from the Materials Project", "before_relaxation": {"space_group": "Pm-3m", "cell": {"a": 2.977}, "sites": [["Rh", "1a", 0, 0, 0], ["Al", "1b", 0.5, 0.5, 0.5]]}}, "notes_on_the_results": {"notes": ["Relaxed RhAl: space group Pm-3m, 2 atoms in the primitive cell, 13.09 Å³ per atom, 8.24 g/cm³", "Neighbours: Rh has 8 Al at 2.57 Å and 6 Rh at 2.97 Å. Al has 8 Rh at 2.57 Å and 6 Al at 2.97 Å.", "Formation energy: −1.412 eV per atom, from fcc Rh (space group Fm-3m) and fcc Al (space group Fm-3m).", "Magnetism: no moments. No lower state with moments came from a search in r²SCAN, or from a start with high spins in PBE0.", "r²SCAN had relaxed the crystal to 13.20 Å³ per atom.", "Band gap (PBE0): none, so it is a metal."]}, "run_times": {"this_calculation": ["r²SCAN single point, 6 runs (2 atoms): from 2 s (2,048 k-points, light settings) to 12 s (13×13×13 k-mesh) on 4 vCPUs, summing to 38 s.", "r²SCAN relaxation, 2 runs (2 atoms): 4 s (8,788 k-points, 4 steps) and 5 s (3,456 k-points, 5 steps) on 4 vCPUs.", "PBE0 single point, 3 runs (2 atoms, 13×13×13 k-mesh): from 32 s to 61 s (spin-polarised) on 16 vCPUs (AMD EPYC), summing to 2.5 min.", "PBE0 relaxation (2 atoms, 13×13×13 k-mesh, 4 steps): 97 s on 16 vCPUs (AMD EPYC).", "Together these used 68 vCPU-minutes."]}}